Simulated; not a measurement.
{"formula": "CuCo3(PO4)4", "space_group": "Pm", "property": "magnetic ground state among collinear orders", "method": {"name": "r²SCAN+U (U = 2.3 eV on Co)", "program": "dft", "known_error": "On oxides and halides with a U in our tests, it told rightly whether a magnet has a net moment or is an antiferromagnet in 158 of 184, missed measured ordered moments by 0.3 μB on average, and gave an order to 10 of 11 that really have none. Its competing phases and elements may have used any of our builds. Put on one zero, their energies agreed within 0.13 meV per atom in nine of ten, but about one magnetic run in fifty ended in another state."}, "notes": ["The moments are spins alone, and a site's is that within a sphere whose radius is about 0.4 of its atom's shortest bond.", "A label such as Co1 counts that element's sites, in the structure's order.", "r²SCAN binds monovalent Cu in oxides too weakly against divalent Cu and the metal, by about 0.1 eV for each Cu atom in our test against measurement. So it makes Cu₂O unstable against CuO and Cu, though the real one is stable.", "In our tests on oxides, the gap in r²SCAN with a U missed measured ones by 0.5 eV on average, and was about as often too wide as too narrow."], "caution": "Some of these results are doubtful; see the notes after them.", "structure": {"cell": {"a": 4.824, "b": 5.85, "c": 9.726, "beta": 92.45}, "sites": [["Cu", "1a", 0.0808, 0, -0.0226], ["Co", "1a", 0.3991, 0, 0.5071], ["Co", "1b", 0.5084, 0.5, 0.0693], ["Co", "1b", 0.8997, 0.5, 0.5495], ["P", "1a", 0.5435, 0, 0.1831], ["P", "1a", 0.8569, 0, 0.6797], ["P", "1b", 0.0253, 0.5, 0.877], ["P", "1b", 0.3243, 0.5, 0.376], ["O", "1a", 0.1669, 0, 0.6558], ["O", "1a", 0.2273, 0, 0.1507], ["O", "1a", 0.578, 0, 0.3406], ["O", "1a", 0.8235, 0, 0.8361], ["O", "1b", 0.0852, 0.5, 0.7239], ["O", "1b", 0.2641, 0.5, 0.2223], ["O", "1b", 0.6399, 0.5, 0.4044], ["O", "1b", 0.7205, 0.5, 0.9006], ["O", "2c", 0.1919, 0.3018, 0.9516], ["O", "2c", 0.1825, 0.2953, 0.4479], ["O", "2c", 0.6768, 0.213, 0.1206], ["O", "2c", 0.6973, 0.204, 0.6121]], "relaxed_in": "r²SCAN+U (U = 2.3 eV on Co)", "starting_structure": "a calculated one from the Materials Project"}, "values": {"magnetic_order": "antiferromagnetic", "kind_of_order_is_decided_in_this_method": false, "net_moment_μB_per_formula_unit": 0.0, "site_moments_μB": {"Co1": [3.0, -3.0], "Co2": [3.01, -3.01], "Co3": [2.97, -2.97], "O1": [0.13, -0.13], "O3": [0.14, -0.14], "O5": [0.12, -0.12], "O6": [0.1, -0.1], "O7": [0.16, -0.16], "O8": [0.06, -0.06], "O9": [0.03, -0.03], "O10": [0.1, -0.1, 0.0], "O11": [0.12, -0.12], "O12": [0.1, -0.1, 0.01, -0.01]}, "list_of_orders": [{"order": "the ground state's order (spins opposed in half of the Co1–Co3 pairs at 3.81 Å, half at 3.83 Å, all of the Co1–Co1 pairs at 4.83 Å, none of the Co2–Co3 pairs at 4.95 Å and all at 5.48 Å)", "energy_meV_per_magnetic_atom": -33}, {"order": "spins opposed in half of the Co1–Co3 pairs at 3.81 Å, half at 3.83 Å, all of the Co1–Co1 pairs at 4.83 Å, all of the Co2–Co3 pairs at 4.95 Å and all at 5.48 Å", "energy_meV_per_magnetic_atom": -32}, {"order": "spins opposed in half of the Co1–Co3 pairs at 3.81 Å, half at 3.83 Å, all of the Co1–Co1 pairs at 4.83 Å, none of the Co2–Co3 pairs at 4.95 Å and none at 5.48 Å", "energy_meV_per_magnetic_atom": -32}, {"order": "spins opposed in all of the Co1–Co3 pairs at 3.81 Å, all at 3.83 Å, none of the Co1–Co1 pairs at 4.83 Å, none of the Co2–Co3 pairs at 4.95 Å and all at 5.48 Å", "energy_meV_per_magnetic_atom": -25}, {"order": "parallel spins", "energy_meV_per_magnetic_atom": 0}]}, "ground_state": {"method": "r²SCAN+U", "program": "dft", "energy_above_hull_meV_per_atom": 70}, "notes_on_the_results": {"notes": ["By their coarse meshes of k-points, the list's energies can be several meV off.", "The crystal's relaxation moved far from the starting structure.", "Spins are opposed in half of the Co1–Co3 pairs at 3.80 Å and in half at 3.82 Å. The spins form alternating (1 1 −1) layers, 3.5 Å apart.", "This is the lowest state found from 25 collinear starts. The list's distances and energies, per Co, are from rougher runs with fewer k-points, on the structure relaxed from parallel spins. With the two compared states relaxed and with the full k-points, this state lies 34 meV per Co below parallel spins. The list leaves out further states, from −31 up.", "In its magnetic order, a distortion shifts atoms by up to 0.01 Å, which is averaged out in the structure that is given.", "The electrons with a U may settle in several states, and this is the lowest that a search found in this cell."]}}